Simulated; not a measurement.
{"formula": "Y4AuBiSe2", "space_group": "P2/m", "property": "plasma frequency and Fermi velocity", "method": {"name": "r²SCAN+rVV10", "program": "The DFT code and BoltzTraP2 26.3.1", "known_error": "In our tests on 28 metals, its plasma frequencies missed the measured ones by 13% in the median and were mostly too high, most of all in the magnets Fe and FeSn, at 1.7 and 2.6 times the measured."}, "notes": ["BoltzTraP2 interpolated the bands from 2006 irreducible k-points. The sums over the Fermi surface are at 300 K, without spin–orbit coupling. The plasma frequency is Drude's, unscreened. All electrons are taken to have one mean free path λ, which isn't calculated. Correlations that make electrons heavier are left out."], "values": {"plasma_frequency_eV": 2.72, "rms_fermi_velocity_1e5_m_per_s": 3.9, "resistivity_times_mean_free_path_1e-16_ohm_m2": 27.3, "lowest_plasma_frequency_eV": 2.31, "highest_plasma_frequency_eV": 3.02, "resistivity_times_mean_free_path_along_best_axis_1e-16_ohm_m2": 22.6, "resistivity_times_mean_free_path_along_worst_axis_1e-16_ohm_m2": 37.4}, "structure": {"cell": {"a": 7.139, "b": 4.124, "c": 7.476, "beta": 108.49}, "sites": [["Y", "2m", 0.235, 0, 0.7377], ["Y", "2n", 0.2377, 0.5, 0.2538], ["Au", "1a", 0, 0, 0], ["Bi", "1e", 0.5, 0.5, 0], ["Se", "1f", 0, 0.5, 0.5], ["Se", "1g", 0.5, 0, 0.5]], "relaxed_in": "r²SCAN+rVV10", "starting_structure": "a calculated one from the Alexandria database"}, "ground_state": {"method": "r²SCAN+rVV10", "program": "dft", "energy_above_hull_meV_per_atom": 79, "magnetic_order": "none"}, "notes_on_the_results": {"notes": ["The plasma frequency is 3.02 eV at 7° from the normal to the bc plane, 2.78 along b and 2.31 at 7° from c, with a root mean square of 2.72. On their own k-mesh, these sums have 0.49 states per eV and atom at the Fermi level.", "The resistivity times λ is 22.6 × 10⁻¹⁶ Ω m² at 5° from the normal to the bc plane, 25.7 along b and 37.4 at 5° from c, with a harmonic mean of 27.3."]}, "run_times": {"this_property": ["r²SCAN+rVV10 single point with band energies, 7 runs (8 atoms, 240 k-points): from 12 s (bands at 285 k-points) to 41 s (bands at 2,006 k-points) on 16 vCPUs (AMD EPYC), summing to 2.3 min.", "BoltzTraP2, band interpolation and Boltzmann transport, 4 runs (8 atoms, 4 bands): from 3 s (110 irreducible k-points) to 17 s (2,006 irreducible k-points) on 4 vCPUs (AMD EPYC), summing to 27 s.", "Together these used 38 vCPU-minutes."]}}